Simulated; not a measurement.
{"material": "amorphous Ge₂₈Se₆₂S₁₀", "family": "infrared chalcogenide glasses", "design": {"base": "Se", "second": "Ge", "second_percent": 28, "third": "S", "third_percent": 10, "fourth": null, "fourth_percent": 0}, "nominal_atomic_percent": {"Ge": 28.0, "S": 10.0, "Se": 62.0}, "method": "One cell of this glass, which learned potentials quenched from the melt and DFT then relaxed. One cell's values scatter about the glass's. The melts were cooled under a load, which was chosen to bring six trial glasses near their measured densities. So fast a quench leaves more disorder than a real glass has, and the composition may really crystallise or unmix. VASP then calculated the cells in r²SCAN+rVV10 at one k-point, without spin. A learned potential proposes how the ions follow a strain or a field, and directions in which it slides are pinned. That can leave one cell's modulus a fifth too high. The moduli are Voigt's averages, an upper bound. Neighbours are counted within 0.4 Å of the sum of their covalent radii but not across four-membered rings, and their means are over the atoms. The mean bond length averages each kind of bond's median. The formation energy is from the elements' crystals and molecules, with no correction. The electrons' responses are plain r²SCAN's. The spectrum is of independent electrons on a finer mesh, with the empty bands raised by HSE06's shift. Tauc's line is fitted where α is 100,000 to 400,000 per cm. The index is at 1550 nm, from that spectrum alone. The index leaves out the defects' absorption, below the Tauc gap or under 0.25 eV in r²SCAN. A nearly gapless cell's index can be a fifth from the others'.", "check_against_measurements": {"summary": "Against measurements on chalcogenide films and glasses, this method's mean error, and its root-mean-square error in a change, were: density 3% low and 4% (32 cases, and 1 with no value); Young's modulus 14% low and 20% (32 cases); index 7% high and 11% (18 cases); dielectric constant κ 4% high and 24% (8 cases, and 2 with no value); Tauc gap 22% low and 29% (27 cases). Over amorphous materials of all sorts, they were 1% high and 2% for 50 bond lengths, and 1% high and 13% for 53 coordination numbers. Between like materials the Tauc gap did no better than predicting no change. There were too few cases to judge dielectric constant κ. No formation energy or thermal conductivity was compared.", "properties": {"density": {"bar": "met", "least_change_taken_as_resolved": "10%"}, "Young's modulus": {"bar": "missed, with an error in a change of 20%, against a bar of 13% and 44% for predicting no change", "least_change_taken_as_resolved": "22%"}, "refractive index": {"bar": "missed, with an error in a change of 11%, against a bar of 3.5% and 22% for predicting no change", "least_change_taken_as_resolved": "13%"}, "mean bond length": {"bar": "missed, with an error in a change of 2.7% among films, against a bar of 2% and 22% for predicting no change", "least_change_taken_as_resolved": "4%"}, "mean coordination number": {"bar": "missed, with an error in a change of 13% (15% among films), against a bar of 10% and 69% for predicting no change", "least_change_taken_as_resolved": "17%"}}, "failed": {"Tauc gap, between like materials": "an error in a change of 29%, against a bar of 9% and 24% for predicting no change"}}, "atoms_in_the_cell": {"Ge": 28, "S": 10, "Se": 62}, "density_g_per_cm3": 3.803, "youngs_modulus_gpa": 11.514, "mean_coordination": 2.56, "mean_bond_length_angstrom": 2.355, "formation_energy_ev_per_atom": -0.168, "static_dielectric_constant": 6.965, "refractive_index": 2.317, "tauc_gap_ev": 1.657, "bulk_modulus_gpa": 8.27, "shear_modulus_gpa": 4.54, "electronic_dielectric_constant": 5.409, "hse06_gap_between_levels_at_gamma_ev": 1.328, "failures": [], "structure_from_the_learned_potential": {"cubic_cell_side_angstrom": 14.695, "positions_angstrom": {"Ge": [[1.288, 11.986, 1.245], [13.983, 8.427, 4.424], [6.775, 7.788, 6.912], [5.628, 3.458, 12.764], [11.403, 3.006, 10.433], [9.964, 5.932, 8.601], [14.24, 14.334, 1.939], [3.073, 9.592, 3.976], [4.387, 3.394, 0.832], [8.241, 13.917, 0.504], [4.766, 11.026, 12.047], [7.845, 4.75, 6.654], [10.637, 7.944, 0.668], [14.251, 0.793, 9.399], [8.955, 14.37, 5.341], [2.446, 13.357, 10.318], [10.978, 11.636, 14.403], [0.719, 10.131, 10.14], [11.022, 0.435, 8.201], [14.212, 5.434, 4.122], [9.376, 9.406, 8.792], [3.527, 9.746, 0.818], [9.135, 2.173, 13.069], [12.68, 14.564, 5.114], [10.588, 4.545, 0.924], [9.568, 9.239, 12.332], [12.347, 9.832, 10.381], [6.407, 14.441, 2.884]], "S": [[9.814, 1.888, 9.374], [9.897, 11.425, 12.469], [11.62, 6.141, 14.45], [8.677, 14.636, 13.136], [12.494, 14.107, 9.523], [8.773, 3.539, 0.072], [11.462, 8.266, 11.697], [10.789, 11.048, 9.261], [9.516, 12.212, 1.259], [10.749, 7.869, 7.929]], "Se": [[1.523, 14.236, 0.57], [5.369, 9.827, 14.088], [1.668, 11.763, 8.723], [7.164, 6.369, 5.046], [12.188, 9.724, 0.481], [12.154, 9.943, 4.133], [12.053, 1.673, 6.504], [11.481, 2.286, 12.665], [2.312, 2.422, 7.656], [13.851, 11.173, 11.608], [7.418, 6.105, 8.677], [12.259, 4.114, 3.963], [8.254, 1.977, 4.949], [12.621, 13.252, 13.761], [8.578, 8.293, 14.236], [9.095, 5.504, 2.499], [6.798, 2.647, 6.709], [6.67, 12.143, 11.121], [5.213, 3.234, 3.065], [12.16, 11.0, 6.214], [7.593, 3.072, 11.457], [4.713, 10.155, 5.624], [10.779, 13.922, 3.859], [7.9, 9.912, 6.998], [1.177, 9.596, 5.356], [10.784, 5.292, 10.695], [8.213, 1.012, 2.055], [1.351, 3.176, 13.467], [5.044, 1.602, 14.128], [6.039, 13.1, 0.945], [4.435, 8.275, 7.03], [7.126, 13.003, 4.668], [3.679, 7.944, 2.363], [1.358, 10.028, 14.609], [13.892, 8.733, 8.977], [1.664, 4.506, 4.552], [5.872, 14.344, 10.962], [13.574, 6.716, 6.024], [4.511, 1.065, 3.576], [13.633, 3.094, 9.654], [12.309, 0.219, 0.669], [3.411, 11.58, 2.541], [10.194, 4.522, 6.747], [7.964, 8.851, 10.617], [2.98, 12.495, 12.468], [13.782, 12.698, 6.132], [14.419, 0.971, 3.858], [10.225, 7.517, 2.96], [9.274, 13.657, 7.567], [2.284, 8.607, 11.153], [4.302, 9.429, 10.366], [2.022, 3.72, 0.965], [0.9, 0.543, 7.419], [14.419, 7.156, 2.483], [0.88, 0.203, 11.261], [12.33, 3.158, 1.825], [4.102, 3.735, 10.953], [4.343, 14.3, 9.193], [1.261, 4.342, 6.915], [5.469, 5.188, 14.395], [14.083, 12.04, 2.55], [2.273, 4.759, 12.017]]}}, "structure_relaxed_by_dft": {"cubic_cell_side_angstrom": 14.684, "positions_angstrom": {"Ge": [[1.187, 12.127, 1.102], [13.934, 8.55, 4.298], [6.256, 7.828, 7.527], [5.796, 3.355, 12.776], [11.562, 3.039, 10.44], [10.016, 5.829, 8.686], [14.07, 14.401, 1.935], [3.007, 9.899, 3.83], [4.484, 3.295, 0.846], [8.34, 13.817, 0.56], [4.851, 10.991, 11.875], [7.81, 4.76, 6.906], [10.615, 7.897, 0.746], [14.282, 0.711, 9.384], [8.978, 14.397, 5.393], [2.516, 13.354, 10.266], [10.997, 11.544, 14.44], [0.641, 10.18, 10.137], [11.028, 0.485, 8.229], [14.221, 5.523, 4.061], [9.129, 9.416, 8.773], [3.482, 9.894, 0.651], [9.289, 2.066, 13.126], [12.652, 14.543, 5.172], [10.591, 4.504, 1.028], [9.505, 9.189, 12.353], [12.204, 9.852, 10.337], [6.459, 14.324, 2.921]], "S": [[9.903, 2.045, 9.354], [9.882, 11.378, 12.521], [11.614, 6.093, 14.531], [8.854, 14.506, 13.189], [12.469, 14.095, 9.562], [8.841, 3.409, 0.153], [11.434, 8.275, 11.731], [10.623, 11.049, 9.264], [9.584, 12.097, 1.353], [10.623, 7.896, 8.079]], "Se": [[1.285, 14.402, 0.462], [5.353, 9.803, 13.943], [1.682, 11.755, 8.709], [6.724, 6.306, 5.558], [12.219, 9.637, 0.511], [12.004, 9.964, 4.071], [12.037, 1.705, 6.499], [11.62, 2.222, 12.658], [2.262, 2.318, 7.486], [13.717, 11.249, 11.54], [7.734, 5.519, 9.182], [12.264, 4.192, 3.979], [8.315, 1.994, 4.969], [12.555, 13.242, 13.792], [8.569, 8.231, 14.29], [9.068, 5.444, 2.608], [6.93, 2.53, 6.79], [6.737, 12.074, 10.854], [5.288, 3.135, 3.092], [11.991, 10.961, 6.197], [7.773, 2.948, 11.504], [4.527, 10.622, 5.438], [10.786, 13.859, 3.917], [7.621, 9.96, 7.094], [1.008, 10.01, 5.046], [11.322, 5.366, 10.598], [8.238, 0.939, 2.099], [1.54, 3.016, 13.389], [5.147, 1.505, 14.131], [6.153, 12.955, 0.972], [4.087, 8.624, 6.589], [7.202, 12.949, 4.74], [3.643, 8.187, 2.3], [1.298, 10.184, 14.431], [13.805, 8.786, 8.955], [1.662, 4.494, 4.411], [5.952, 14.287, 10.787], [13.678, 6.859, 5.958], [4.533, 0.971, 3.515], [13.784, 3.013, 9.623], [12.075, 0.185, 0.714], [3.345, 11.824, 2.229], [10.194, 4.641, 6.654], [7.838, 8.826, 10.72], [3.159, 12.537, 12.398], [13.636, 12.632, 6.255], [14.364, 0.98, 3.885], [10.185, 7.472, 3.046], [9.272, 13.697, 7.628], [2.223, 8.672, 11.159], [4.215, 9.406, 10.229], [2.107, 3.612, 0.919], [0.895, 0.381, 7.379], [14.417, 7.221, 2.391], [0.934, 0.158, 11.244], [12.344, 3.111, 1.901], [4.293, 3.575, 10.923], [4.366, 14.293, 9.064], [1.242, 4.258, 6.751], [5.536, 5.103, 14.372], [14.049, 12.1, 2.532], [2.456, 4.613, 11.954]]}}, "run_times": ["melt and quench on a learned NEP in LAMMPS, and an anneal on PET-MAD-S 1.6, 6 runs (100 atoms): 1,118 to 1,173 s each on 4 vCPUs (AMD EPYC).", "r²SCAN+rVV10 relaxation in VASP, 6 runs (100 atoms): 340 to 1,731 s each on 16 vCPUs (AMD EPYC, Intel Xeon).", "r²SCAN response to a field in VASP, 4 runs (100 atoms): 1,503 to 2,465 s each on 16 vCPUs (AMD EPYC).", "r²SCAN+rVV10 force constants in VASP, 4 runs (100 atoms): 532 to 668 s each on 16 vCPUs (AMD EPYC).", "r²SCAN+rVV10 elastic constants in VASP, 6 runs (100 atoms): 816 to 2,507 s each on 16 vCPUs (AMD EPYC, Intel Xeon).", "HSE06 levels in VASP, 4 runs (100 atoms): 161 to 336 s each on 16 vCPUs (AMD EPYC).", "r²SCAN optical spectrum in VASP, 4 runs (100 atoms): 415 to 795 s each on 16 vCPUs (AMD EPYC, Intel Xeon)."]}